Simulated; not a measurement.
{"formula": "Sr2CoMoO6", "space_group": "Fm-3m", "property": "electric field gradients and quadrupole couplings", "method": {"name": "r²SCAN+U (U = 2.3 eV on Co and 2.7 eV on Mo)", "program": "dft", "known_error": "In our tests on 74 crystals, none a known magnet or with a U, 83 quadrupole couplings lay typically 10% from the measured ones, but small ones can be far off, and in four salts with nearly degenerate d orbitals Fe's Mössbauer splittings were mostly 1.6 to 3 times too large."}, "notes": ["The gradients are for atoms at rest. Vzz is the tensor's principal value of largest size. A coupling is the size of eQVzz/h, for the isotope's tabulated quadrupole moment Q (Stone, IAEA, INDC(NDS)-0833, 2021).", "The gradients are those of the magnetic state, whose order, uneven filling of the orbitals or slight distortion can give a site a gradient or an asymmetry that the structure's symmetry forbids. Where it makes a site's atoms differ, the largest is given. An NQR line leaves out the hyperfine field of that order, which would split it.", "The remaining notes are on the crystal's structure and ground state.", "In our tests on oxides, the gap in r²SCAN with a U missed measured ones by 0.5 eV on average, and was about as often too wide as too narrow.", "r²SCAN+U can choose the wrong magnetic order, or give one to a crystal that really has none."], "caution": "Some of these results are doubtful; see the notes after them.", "values": {"sites": {"Sr": {"Vzz_1e21_V_per_m2": 0.152, "asymmetry": 0.0, "isotope": "87Sr", "quadrupole_coupling_size_MHz": 1.12, "highest_NQR_line_MHz": 0.187}, "Co": {"Vzz_1e21_V_per_m2": 10.7, "asymmetry": 0.01, "isotope": "59Co", "quadrupole_coupling_size_MHz": 109, "highest_NQR_line_MHz": 23.3}, "Mo": {"Vzz_1e21_V_per_m2": 0.078, "asymmetry": 0.86, "isotope": "95Mo", "quadrupole_coupling_size_MHz": 0.042, "highest_NQR_line_MHz": 0.011}, "O": {"Vzz_1e21_V_per_m2": 2.02, "asymmetry": 0.13, "Vzz_axis": "along ⟨100⟩ (along its bonds to Co and Mo)", "isotope": "17O", "quadrupole_coupling_size_MHz": 1.25, "highest_NQR_line_MHz": 0.373}}}, "structure": {"cell": {"a": 7.918}, "sites": [["Sr", "8c", 0.25, 0.25, 0.25], ["Co", "4a", 0, 0, 0], ["Mo", "4b", 0.5, 0.5, 0.5], ["O", "24e", 0.259, 0, 0]], "relaxed_in": "r²SCAN+U (U = 2.3 eV on Co and 2.7 eV on Mo)", "starting_structure": "a calculated one from the Materials Project"}, "ground_state": {"method": "r²SCAN+U", "program": "dft", "energy_above_hull_meV_per_atom": 9, "magnetic_order": "antiferromagnetic"}, "notes_on_the_results": {"notes": ["By Löwdin's projections, O's p orbital along the axis of Vzz holds 1.63 electrons, and the two across it 1.67 each on average. These counts move charge from anions to cations, so they compare only between sites with like neighbours, and to about 0.03 electron. So small an imbalance says little about the gradient.", "Where the asymmetry is near 1, Vzz's sign and axis say little.", "The remaining notes are on the crystal's structure and ground state.", "The crystal lies 9 meV per atom above another structure of this formula, one from the Materials Project in space group I4/m.", "The electrons with a U may settle in several states, and this is the lowest that a search found in this cell."]}, "run_times": {"this_property": ["r²SCAN+U single point with electric field gradients (20 atoms, 200 k-points, spin-polarised): 35 s on 16 vCPUs (AMD EPYC).", "r²SCAN+U single point (20 atoms, 200 k-points, spin-polarised): 67 s on 16 vCPUs (AMD EPYC).", "Together these used 27 vCPU-minutes."]}}